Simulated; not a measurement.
{"series": "Capture at the levels of Lu_Hf–S_O in monoclinic HfO₂", "what_changes": "the charge", "about": "These values are gathered from the members' own records, and the series may have further members that aren't given here. A pair of members is compared in the methods that have both. The methods disagree on it if two put it in opposite orders, each by more than any stated margin, and it's otherwise too close to tell if one is within that margin. Signs are counted likewise. A percentage is null where the mean size is within the margin. Agreement between methods doesn't show that they're right.", "quantities": [{"quantity": "the level above the valence band, in eV", "methods_and_checks": ["DFT, in supercells of 120 to 224 sites, with the screened hybrid HSE06, r²SCAN with 1/ε∞ of exact exchange (DD-r²SCAN), the middle-range hybrid HISS and plain r²SCAN. Each has its own band edges and its own curves, along the line between the two charges' minima. A small v is a vacancy. HSE06's levels passed their lab check, missing 55 measured ones, mostly in Si, Ge and GaN, by 0.13 eV on average (10% of the gap), while HISS's and r²SCAN's failed it. HSE06's differences within a host missed by 0.14 eV, nearly their own mean size, its only three in oxides were about 0.4 eV too shallow, and no gate oxide or silicon nitride was checked."], "members": [{"member": "(+2/+1)", "note": "It lies on site 2 of O's 2 kinds (3 Hf at a mean 2.08 Å in the crystal). +2 is never the stable charge. Its own record has further notes. In Lu_Hf–S_O(+2), S has left its site. In Lu_Hf–S_O(+1), S has left its site.", "HSE06": 1.26, "DD-r²SCAN": 1.67, "HISS": 1.69}, {"member": "(0/-1)", "note": "It lies on site 2 of O's 2 kinds (3 Hf at a mean 2.08 Å in the crystal). 0 is never the stable charge. Its own record has further notes. In Lu_Hf–S_O(0), S has left its site.", "HSE06": 1.9, "DD-r²SCAN": 2.32, "r²SCAN": 1.22}]}, {"quantity": "the mean of the two charges' relaxation energies, in eV", "methods_and_checks": ["DFT, in supercells of 120 to 224 sites, with the screened hybrid HSE06, r²SCAN with 1/ε∞ of exact exchange (DD-r²SCAN), the middle-range hybrid HISS and plain r²SCAN. Each has its own band edges and its own curves, along the line between the two charges' minima. A small v is a vacancy. These missed their lab check: 20 in HSE06, mostly in GaN, were too large by 0.17 eV on average (53% of their mean), as an offset and not a factor, though changes within a host were good to 28%."], "members": [{"member": "(+2/+1)", "note": "It lies on site 2 of O's 2 kinds (3 Hf at a mean 2.08 Å in the crystal). +2 is never the stable charge. Its own record has further notes. In Lu_Hf–S_O(+2), S has left its site. In Lu_Hf–S_O(+1), S has left its site. r²SCAN's rests on an extended curve.", "HSE06": 1.24, "DD-r²SCAN": 1.32, "HISS": 1.4, "r²SCAN": 1.06}, {"member": "(0/-1)", "note": "It lies on site 2 of O's 2 kinds (3 Hf at a mean 2.08 Å in the crystal). 0 is never the stable charge. Its own record has further notes. In Lu_Hf–S_O(0), S has left its site.", "HSE06": 1.2, "DD-r²SCAN": 1.23, "HISS": 1.29, "r²SCAN": 1.02}], "agreement": {"margin": 0.03, "all methods": {"on_each_member's_sign": {"disagree": 0}, "on_each_pair's_order": {"disagree": 0}}, "DD-r²SCAN against HSE06": {"on_each_member's_sign": {"disagree": 0}, "on_each_pair's_order": {"disagree": 0}, "mean_difference": 0.055, "mean_absolute_difference_as_percent_of_the_mean_size": 4.5, "mean_absolute_difference_in_changes_between_members_as_percent_of_their_mean_size": 125.0}, "HISS against HSE06": {"on_each_member's_sign": {"disagree": 0}, "on_each_pair's_order": {"disagree": 0}, "mean_difference": 0.125, "mean_absolute_difference_as_percent_of_the_mean_size": 10.2, "mean_absolute_difference_in_changes_between_members_as_percent_of_their_mean_size": 175.0}, "r²SCAN against HSE06": {"on_each_member's_sign": {"disagree": 0}, "on_each_pair's_order": {"disagree": 0}, "mean_difference": -0.18, "mean_absolute_difference_as_percent_of_the_mean_size": 14.8, "mean_absolute_difference_in_changes_between_members_as_percent_of_their_mean_size": 0.0}}}, {"quantity": "the classical barrier to capturing an electron, in eV, where the level is in the gap and the curves give one under 2.5", "methods_and_checks": ["DFT, in supercells of 120 to 224 sites, with the screened hybrid HSE06, r²SCAN with 1/ε∞ of exact exchange (DD-r²SCAN), the middle-range hybrid HISS and plain r²SCAN. Each has its own band edges and its own curves, along the line between the two charges' minima. A small v is a vacancy. These missed their lab check: half of 16 in HSE06 were 0.12 to 2.3 eV where the measured activation energy is under 0.09, so a high one doesn't show that the real capture is slow."], "members": [{"member": "(+2/+1)", "note": "It lies on site 2 of O's 2 kinds (3 Hf at a mean 2.08 Å in the crystal). +2 is never the stable charge. Its own record has further notes. In Lu_Hf–S_O(+2), S has left its site. In Lu_Hf–S_O(+1), S has left its site."}, {"member": "(0/-1)", "note": "It lies on site 2 of O's 2 kinds (3 Hf at a mean 2.08 Å in the crystal). 0 is never the stable charge. Its own record has further notes. In Lu_Hf–S_O(0), S has left its site. HSE06's rests on an extended curve."}]}, {"quantity": "the classical barrier to capturing a hole, in eV, where the level is in the gap and the curves give one under 2.5", "methods_and_checks": ["DFT, in supercells of 120 to 224 sites, with the screened hybrid HSE06, r²SCAN with 1/ε∞ of exact exchange (DD-r²SCAN), the middle-range hybrid HISS and plain r²SCAN. Each has its own band edges and its own curves, along the line between the two charges' minima. A small v is a vacancy. These missed their lab check: half of 16 in HSE06 were 0.12 to 2.3 eV where the measured activation energy is under 0.09, so a high one doesn't show that the real capture is slow."], "members": [{"member": "(+2/+1)", "note": "It lies on site 2 of O's 2 kinds (3 Hf at a mean 2.08 Å in the crystal). +2 is never the stable charge. Its own record has further notes. In Lu_Hf–S_O(+2), S has left its site. In Lu_Hf–S_O(+1), S has left its site. r²SCAN's rests on an extended curve.", "HSE06": 0.01, "DD-r²SCAN": 0.09, "HISS": 0.06, "r²SCAN": 0.03}, {"member": "(0/-1)", "note": "It lies on site 2 of O's 2 kinds (3 Hf at a mean 2.08 Å in the crystal). 0 is never the stable charge. Its own record has further notes. In Lu_Hf–S_O(0), S has left its site. DD-r²SCAN's, HISS's and r²SCAN's rest on an extended curve.", "r²SCAN": 0.05}]}]}